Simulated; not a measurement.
{"formula": "Ge2ON2", "space_group": "Imm2", "property": "relaxed structure and formation energy", "method": {"name": "r²SCAN", "program": "dft", "known_error": "On compounds other than oxides and halides in our tests, it missed measured formation enthalpies by 0.06 eV per atom and volumes by 1.6% on average. Its competing phases and elements may have used one too. Put on one zero, their energies agreed within 0.13 meV per atom in nine of ten, but about one magnetic run in fifty ended in another state."}, "notes": ["A learned potential took the relaxation's first steps, and DFT finished it. No distortion of lower symmetry was looked for, except any that an order of spins or orbitals brings, so the crystal may be unstable against one.", "The hull is built from a list of measured and predicted phases of these elements, in the same method. Most of those were relaxed by a learned potential and then loosely by DFT, which in a few left the potential's cell as it was.", "The formation energy is relative to diamond Ge, O₂ molecules and N₂ molecules.", "The relaxed crystal is itself among the listed phases, one from the Materials Project.", "The gap in r²SCAN is typically 20 to 30% too narrow, by our tests."], "values": {"formation_energy_eV_per_atom": -0.629, "energy_above_hull_meV_per_atom": 31, "cohesive_energy_eV_per_atom": 4.66, "band_gap_eV": 3.23, "gap_is_direct": false, "least_direct_gap_eV": 3.6, "density_g_per_cm3": 4.56, "volume_Å3_per_atom": 13.78, "magnetic_order": "none", "dimensions_of_bonding": 3, "is_polar": true, "nearest_neighbours_Å": {"Ge–O": 1.76, "Ge–N": 1.83}, "neighbours": {"Ge": "1 O at 1.76 Å and 3 N (2 at 1.83 and 1 at 1.84 Å) [GeON₃ tetrahedron, angles 104 to 114°]", "O": "2 Ge at 1.76 Å (134° apart)", "N": "3 Ge (2 at 1.83 and 1 at 1.84 Å)"}, "shortest_distances_of_other_pairs_Å": {"Ge–Ge": 3.07}, "lowest_mixture_of_other_formulas": [{"formula": "Ge3N4", "space_group": "P6_3/m", "share_of_atoms": 0.7, "formation_energy_eV_per_atom": -0.164, "structure_is_from": "the Materials Project"}, {"formula": "GeO2", "space_group": "P4_2/mnm", "share_of_atoms": 0.3, "formation_energy_eV_per_atom": -1.818, "structure_is_from": "the Materials Project"}], "energy_above_that_mixture_meV_per_atom": 31}, "measured": ["Measured on Ge2N2O (Cmc21): volume 13.68 Å³/atom (diffraction)."], "structure": {"cell": {"a": 3.067, "b": 9.223, "c": 4.873}, "sites": [["Ge", "4d", 0, 0.1756, 0], ["O", "2a", 0, 0, 0.1405], ["N", "4d", 0, 0.2948, 0.3039]], "relaxed_in": "r²SCAN", "before_relaxation": {"source": "a calculated one from the Alexandria database", "space_group": "Imm2", "cell": {"a": 3.098, "b": 9.332, "c": 4.914}, "sites": [["Ge", "4d", 0, 0.1754, 0], ["O", "2a", 0, 0, 0.142], ["N", "4d", 0, 0.2945, 0.3041]]}}, "notes_on_the_results": {"notes": ["Through its 1 O and 3 N, Ge shares corners with 7 Ge (Ge–N/O–Ge 114 to 134°).", "Another structure of this formula, a measured one (COD 1001224) in space group Cmc2_1, lies 26 meV per atom below the crystal. That structure has a formation energy of −0.655 eV per atom and 13.8 Å³ per atom, and is listed with 10 atoms in its primitive cell. On its own mesh of k-points, that structure's gap is 3.4 eV in r²SCAN.", "No moments survive from a start with parallel spins.", "The band gap is indirect, from the zone-boundary point k = (0, 1, 0) to Γ. The least direct gap lies at Γ. Here k is in the reciprocal axes of the conventional cell."]}, "run_times": {"relaxation_and_ground_state": ["The learned potential PET-MAD, first guess at the structure, which DFT may not use (5 atoms): 18 s on 4 vCPUs (AMD EPYC).", "r²SCAN single point, 2 runs (5 atoms): 8 s (128 k-points, spin-polarised) and 9 s (540 k-points) on 4 vCPUs (AMD EPYC).", "r²SCAN relaxation (5 atoms, 128 k-points, 5 steps): 9 s on 4 vCPUs (AMD EPYC).", "r²SCAN single point with band energies, 2 runs (5 atoms, 128 k-points): 5 s (bands at 8 k-points) and 9 s (bands at 153 k-points) on 4 vCPUs (AMD EPYC).", "Together these used 3.9 vCPU-minutes."]}}